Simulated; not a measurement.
{"material": "amorphous As₄₃Se₅₇", "family": "infrared chalcogenide glasses", "design": {"base": "Se", "second": "As", "second_percent": 43, "third": null, "third_percent": 0, "fourth": null, "fourth_percent": 0}, "nominal_atomic_percent": {"As": 43.0, "Se": 57.0}, "method": "A learned potential (a NEP) cooled 6 melts of about 100 atoms (starting temperature 1200 K) at 0.7 K/ps, under 0.3 GPa, and another, PET-MAD, annealed them. r²SCAN+rVV10 then relaxed each glass's atoms and volume at 0 K. The melts were cooled under a load, which was chosen to bring six trial glasses near their measured densities. So fast a quench leaves more disorder than a real glass has, and the composition may really crystallise or unmix. The cells were relaxed in r²SCAN+rVV10 at one k-point, without spin, first by VASP and then more tightly by our DFT code, which moved a cell's atoms by up to 2.10 Å. The density, the neighbours, the spectrum and HSE06's levels are our DFT code's, of the cells as it left them. The moduli, the formation energy and any dielectric constant are VASP's, of the cells as VASP had left them. A cell counts as relaxed if no force is over 0.15 eV/Å. A learned potential proposes how the ions follow a strain or a field, and directions in which it slides are pinned. That can leave one cell's modulus a fifth too high. The moduli are Voigt's averages, an upper bound. Neighbours are counted within 0.4 Å of the sum of their covalent radii but not across four-membered rings, and their means are over the atoms. The mean bond length averages each kind of bond's median. The formation energy is from the elements' crystals and molecules, whose runs had their own cutoff and k-meshes, with no correction. The electrons' responses are plain r²SCAN's. The spectrum is our DFT code's, of independent electrons on a 2×2×2 mesh, with the empty bands raised by HSE06's shift. Tauc's line is fitted where α is 100,000 to 400,000 per cm. The index is at 1550 nm, from that spectrum alone. The index leaves out the defects' absorption, below the Tauc gap or under 0.25 eV in r²SCAN. From that cut up to the foot of the range of Tauc's fit, or to 0.2 eV above the cut if that is higher, ε₂ is capped by a curve of Tauc's form, (1 − cut/E)², which is scaled to meet the spectrum there, so that ε₂ falls to zero with no step. That shape is a choice. The index's standard error holds the cut and the cap still. A nearly gapless cell's index can be a fifth from the others'. The gap between a cell's HSE06 levels is left out where its gap at Γ in r²SCAN+rVV10 is under 0.25 eV, as such a cell may have a lower state with spin. In plain r²SCAN the mean gap of the cells whose HSE06 gaps are given is 1.12 eV at Γ, but 1.06 eV on the spectrum's mesh, so a gap at Γ can overstate a cell's band gap.", "check_against_measurements": {"summary": "Against measurements on chalcogenide films and glasses, this method's mean error, and its root-mean-square error in a change, were: density 3% low and 4% (32 cases, and 1 with no value); Young's modulus 14% low and 20% (32 cases); index 7% high and 11% (18 cases); dielectric constant κ 4% high and 24% (8 cases, and 2 with no value); Tauc gap 22% low and 29% (27 cases). Over amorphous materials of all sorts, they were 1% high and 2% for 50 bond lengths, and 1% high and 13% for 53 coordination numbers. Between like materials the Tauc gap did no better than predicting no change. There were too few cases to judge dielectric constant κ. No formation energy or thermal conductivity was compared. The check didn't have the cap on the spectrum, or our DFT code's relaxation, spectra and levels, so the errors with those are untested.", "properties": {"density": {"bar": "met", "least_change_taken_as_resolved": "10%"}, "Young's modulus": {"bar": "missed, with an error in a change of 20%, against a bar of 13% and 44% for predicting no change", "least_change_taken_as_resolved": "22%"}, "refractive index": {"bar": "missed, with an error in a change of 11%, against a bar of 3.5% and 22% for predicting no change", "least_change_taken_as_resolved": "13%"}, "mean bond length": {"bar": "missed, with an error in a change of 2.7% among films, against a bar of 2% and 22% for predicting no change", "least_change_taken_as_resolved": "4%"}, "mean coordination number": {"bar": "missed, with an error in a change of 13% (15% among films), against a bar of 10% and 69% for predicting no change", "least_change_taken_as_resolved": "17%"}}, "failed": {"Tauc gap, between like materials": "an error in a change of 29%, against a bar of 9% and 24% for predicting no change"}}, "density_g_per_cm3": {"mean": 4.431, "standard_error": 0.016, "cells": 6}, "youngs_modulus_gpa": null, "refractive_index": {"mean": 2.872, "standard_error": 0.013, "cells": 6}, "static_dielectric_constant": {"mean": 12.403, "standard_error": 0.103, "cells": 2}, "tauc_gap_ev": {"mean": 1.54, "standard_error": 0.03, "cells": 6}, "mean_coordination": {"mean": 2.433, "standard_error": 0.006, "cells": 6}, "mean_bond_length_angstrom": {"mean": 2.428, "standard_error": 0.001, "cells": 6}, "formation_energy_ev_per_atom": {"mean": -0.03, "standard_error": 0.003, "cells": 6}, "reuss_lower_bound_on_youngs_modulus_gpa": null, "neighbours": {"As": {"As": {"number": 0.434, "median_distance_angstrom": 2.512}, "Se": {"number": 2.578, "median_distance_angstrom": 2.422}}, "Se": {"As": {"number": 1.944, "median_distance_angstrom": 2.422}, "Se": {"number": 0.053, "median_distance_angstrom": 2.36}}}, "spectrum": {"note": "Near and below the gap it includes the defect states that so fast a quench leaves. There one cell's transition can dominate, and so coarse a mesh can exaggerate it. Points that those lowest transitions dominate are left out.", "photon_energy_ev": [1.0, 1.5, 2.0, 2.5, 3.0, 3.5, 4.0, 4.5], "epsilon_2": [0.412, 0.316, 1.809, 5.017, 7.926, 9.494, 10.116, 10.04]}, "each_cells_hse06_gap_between_levels_at_gamma_ev": [1.801, 1.598, null, 1.36, 1.3, 1.655], "hse06_shift_of_the_spectrum_ev": 0.464, "each_cells_refractive_index": [2.831, 2.878, 2.911, 2.868, 2.9, 2.846], "notes_on_the_results": {"why_null": "Values of youngs_modulus_gpa and reuss_lower_bound_on_youngs_modulus_gpa that aren't known to be sound are left out.", "remarks": ["Cell 1 gave no response to a field. As VASP had left it, its Born charges missed their sum rule by over 0.1 e an atom, as a stalled run's can, and it is left out.", "Cell 3 gave no response to a field. As VASP had left it, its gap in r²SCAN is under 0.25 eV, which is too narrow for a finite field.", "HSE06's highest filled and lowest empty levels at Γ may be a defect's.", "HSE06's shift is how much further apart it puts the six levels on each side of the gap, on average, than r²SCAN does.", "Tauc's line is fitted to the cells' mean r²SCAN spectrum of independent electrons, raised by HSE06's shift, where α is 100,000 to 400,000 cm⁻¹.", "The cells that have a spectrum have a mean density of 4.431 g/cm³.", "The index depends on the place and the shape of its cut. With a linear ramp from 0.2 eV below the cut to 0.2 eV above it, in place of the cap, it would be 2.877."]}, "run_times": ["melt and quench on a learned NEP in LAMMPS, and an anneal on PET-MAD-S 1.6, 6 runs (98 to 102 atoms): 964 to 1,169 s each on 4 vCPUs (AMD EPYC).", "r²SCAN+rVV10 relaxation in our DFT code, 6 runs (98 to 102 atoms): 85 to 245 s each on 8 vCPUs (AMD EPYC).", "r²SCAN optical spectrum and HSE06 levels in our DFT code, 6 runs (98 to 102 atoms): 137 to 229 s each on 16 vCPUs (AMD EPYC, Intel Xeon)."]}